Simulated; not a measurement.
{"formula": "Sc2(CN2)3", "space_group": "R-3c", "property": "Seebeck coefficient against doping and temperature", "of": {"carriers": "electrons"}, "method": {"name": "Boltzmann equation at a constant relaxation time, on r²SCAN's bands with spin–orbit coupling", "program": "The DFT code and BoltzTraP2 26.3.1", "known_error": "In our only tests with gaps over 1 eV in r²SCAN, on three oxides and TiCoSb, whose gaps reach 2.2 eV, it fell short of all 14 measured coefficients, typically by a third. Our checks add no k-points between the lines that a note describes, so a value can occasionally be off by several times what they show, above all where many bands cross near an edge, as in a supercell."}, "notes": ["Each mass is that of one parabolic band with as many electrons and the same conductivity or Seebeck coefficient.", "The values without an axis are for grains of all orientations side by side.", "While one sign of carrier conducts, the coefficient depends on how the relaxation time changes with energy, and not on its length. The second set of values has scattering in proportion to the density of states, which in doped crystals missed measurements by more, nearly always falling short, and sometimes had the wrong sign.", "Doping only moves the Fermi level in the static crystal's bands, which is crude at 10²¹ per cm³. Phonon drag and polarons are left out, and whether the crystal can be so doped or so heated isn't calculated.", "The remaining notes are on the crystal's structure and ground state.", "The gap in r²SCAN is typically 20 to 30% too narrow, by our tests."], "caution": "Some of these results are doubtful; see the notes after them.", "values": {"net_doping_per_cm3": [1e+18, 1e+19, 1e+20, 1e+21], "seebeck_coefficient_microvolt_per_K": {"300 K": [-749, -551, -353, -162], "600 K": [-812, -614, -415, -218], "900 K": [-851, -653, -455, -257]}, "seebeck_coefficient_with_scattering_by_density_of_states_microvolt_per_K": {"300 K": [-698, -500, -303, -120], "600 K": [-792, -593, -396, -205], "900 K": [-852, -653, -455, -262]}, "seebeck_coefficient_by_axis_microvolt_per_K": {"a": {"300 K": [-746, -548, -350, -159], "600 K": [-804, -605, -407, -208], "900 K": [-840, -642, -444, -246]}, "c": {"300 K": [-750, -552, -354, -163], "600 K": [-815, -617, -418, -222], "900 K": [-855, -657, -458, -261]}}, "conductivity_over_relaxation_time_1e18_per_ohm_m_s": {"300 K": [0.013, 0.13, 1.3, 12], "600 K": [0.0085, 0.085, 0.84, 7.8], "900 K": [0.0065, 0.065, 0.64, 6.1]}, "conductivity_over_relaxation_time_by_axis_1e18_per_ohm_m_s": {"a": {"300 K": [0.0056, 0.056, 0.55, 4.9], "600 K": [0.0035, 0.035, 0.35, 3.2], "900 K": [0.0025, 0.025, 0.25, 2.4]}, "c": {"300 K": [0.028, 0.28, 2.8, 25], "600 K": [0.018, 0.18, 1.8, 17], "900 K": [0.014, 0.14, 1.4, 14]}}, "fermi_level_above_the_conduction_band_bottom_eV": {"300 K": [-0.17, -0.11, -0.05, 0.02], "600 K": [-0.39, -0.27, -0.15, -0.03], "900 K": [-0.63, -0.46, -0.28, -0.09]}, "conductivity_mass_in_electron_masses": {"300 K": [2.2, 2.2, 2.2, 2.4], "600 K": [3.3, 3.3, 3.4, 3.6], "900 K": [4.3, 4.3, 4.4, 4.6]}, "seebeck_mass_in_electron_masses": {"300 K": [7.2, 7.2, 7.2, 6.8], "600 K": [5.9, 5.9, 5.9, 5.6], "900 K": [5.3, 5.3, 5.3, 5.2]}, "highest_power_factor_over_relaxation_time_1e10_W_per_m_K2_s": {"300 K": 31, "600 K": 37, "900 K": 41}, "doping_at_that_power_factor_per_cm3": {"300 K": 8e+20, "600 K": 1e+21, "900 K": 1e+21}, "seebeck_coefficient_at_that_power_factor_microvolt_per_K": {"300 K": -177, "600 K": -218, "900 K": -257}, "gap_of_these_bands_eV": 3.68}, "structure": {"cell": {"a": 5.958, "c": 28.96}, "sites": [["Sc", "12c", 0, 0, 0.1649], ["C", "18e", 0.3026, 0, 0.25], ["N", "36f", 0.0011, 0.4021, 0.957]], "relaxed_in": "r²SCAN", "starting_structure": "a calculated one from the Materials Project"}, "ground_state": {"method": "r²SCAN", "program": "dft", "energy_above_hull_meV_per_atom": 0, "magnetic_order": "none"}, "notes_on_the_results": {"notes": ["The bands have a gap of 3.68 eV, against a gap of 3.68 eV without spin–orbit coupling.", "Within 0.3 eV of their bottom, the conduction bands have minima at a point near k = (0.25, 0, 0.67) (6 valleys). Here k is in the reciprocal axes of the conventional cell. Valleys with a barrier of under 15 meV between them count as one. Where two bands cross, the interpolation can make the crossing look like a valley.", "The sums count the calculated bands' states within 1.2 eV of the band edges, with BoltzTraP2's limit on the Fermi function's argument (fd._FD_XMAX) set to 60. For the second set, our script finds the mean squared velocity at each energy in bins of 0.005 meV, on up to eight randomly shifted k-meshes.", "BoltzTraP2 interpolated the bands from 552 k-points that symmetry leaves distinct, and misses further points near the edges by about 1 meV. The crystal's lattice planes lie up to 9.7 Å apart, so each k-point near a band edge was put on a line of 16 across the zone, at right angles to those planes. As a check, the sums were repeated with lines of half as many, and with a Fourier series that is smoother from one line to the next, each time with other random shifts. That changes the given tables of Seebeck coefficients and conductivities by 3% or less, with a coefficient's size taken as at least 86 μV/K and at most 500.", "The highest power factor is sought among the dopings of 10¹⁷ to 10²¹ per cm³ that give the coefficient the carriers' own sign, and leave the Fermi level within 0.5 eV of the gap. At 600 and 900 K it is still rising at one of those limits."]}, "run_times": {"this_property": ["r²SCAN+SOC single point with band energies, 5 runs (22 atoms, 32 k-points): from 19 s (bands at 28 k-points) to 2.1 min (bands at 183 k-points) on 16 vCPUs, summing to 5.6 min.", "BoltzTraP2, band interpolation and Boltzmann transport, 3 runs (22 atoms, 21 bands): from 22 s (420 irreducible k-points) to 23 s (552 irreducible k-points) on 4 vCPUs (AMD EPYC), summing to 68 s.", "BoltzTraP2, band interpolation and search for valleys (22 atoms, 21 bands, 193 irreducible k-points): 3 s on 4 vCPUs (AMD EPYC).", "Together these used 94 vCPU-minutes."]}}